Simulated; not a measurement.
{"formula": "Ag5Cu3HP4O16", "space_group": "C2/c", "property": "band gap", "method": {"name": "HSE06, without phonons or spin–orbit coupling", "program": "dft", "known_error": "In our tests on nine magnetic oxides of copper, HSE06's gap was always wider than the measured one, by 1.4 eV on average."}, "notes": ["The least direct gap is taken within one spin.", "HSE06's band edges were sought on its k-mesh, at points where the ground state's bands lie at or near their edges, and where its own levels pointed to a narrower gap. So a place that symmetry doesn't fix is usually taken from those bands, and is only rough.", "Excitations within a partly filled d shell can absorb light far below this gap.", "Coordinates of k are in the reciprocal axes of the conventional cell.", "The remaining notes are on the crystal's structure and ground state.", "r²SCAN binds monovalent Cu in oxides too weakly against divalent Cu and the metal, by about 0.1 eV for each Cu atom in our test against measurement. So it makes Cu₂O unstable against CuO and Cu, though the real one is stable.", "r²SCAN can choose the wrong magnetic order, or give one to a crystal that really has none."], "caution": "The crystal's structure or ground state is in some doubt; see the notes after the results.", "structure": {"cell": {"a": 17.762, "b": 5.163, "c": 16.51, "beta": 114.5}, "sites": [["Ag", "4e", 0, 0.2449, 0.25], ["Ag", "8f", 0.1372, 0.2194, 0.1268], ["Ag", "8f", 0.1771, 0.2472, 0.7547], ["Cu", "4c", 0.25, 0.25, 0], ["Cu", "8f", 0.1005, 0.2156, 0.4751], ["H", "4e", 0, 0.7575, 0.25], ["P", "8f", 0.0051, 0.3109, 0.6019], ["P", "8f", 0.2173, 0.2382, 0.3786], ["O", "8f", 0.0041, 0.3878, 0.1], ["O", "8f", 0.0348, 0.2233, 0.702], ["O", "8f", 0.0765, 0.2137, 0.5791], ["O", "8f", 0.0795, 0.2036, 0.9557], ["O", "8f", 0.1307, 0.2707, 0.3767], ["O", "8f", 0.2127, 0.3008, 0.2861], ["O", "8f", 0.2203, 0.074, 0.5512], ["O", "8f", 0.25, 0.4557, 0.0971]], "relaxed_in": "r²SCAN", "starting_structure": "a measured one from the Crystallography Open Database"}, "values": {"band_gap_eV": 2.99, "gap_type": "indirect", "valence_top_at": "Γ", "conduction_bottom_at": "zone-boundary point k = (0.5, 0.5, 0)", "least_direct_gap_eV": 3.04, "least_direct_gap_at": "near k = (0.33, 0.42, −0.33)", "sizes_of_the_largest_moments_within_atomic_spheres_μB": {"Cu": 0.78}}, "ground_state": {"method": "r²SCAN", "program": "dft", "energy_above_hull_meV_per_atom": 7, "band_gap_eV": 0.83, "magnetic_order": "ferrimagnetic", "kind_of_order_is_decided_in_this_method": false}, "notes_on_the_results": {"notes": ["Both edges belong to the majority spin.", "The remaining notes are on the crystal's structure and ground state.", "The magnetic order is undecided, since the lowest states are too close to rank with confidence."]}, "run_times": {"this_property": ["HSE06 single point with band energies (58 atoms, 12 k-points, bands at 2 k-points, spin-polarised): 3.0 min on 32 vCPUs (Intel Xeon)."]}}